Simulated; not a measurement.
{"material": "Pt(111) on CaTiO₃(001) (orthorhombic perovskite structure)", "family": "metal films on oxides and halides", "design": {"metal": "Pt(111)", "substrate": "CaTiO3(001)"}, "interface": "Pt(111) on CaTiO₃(001) (orthorhombic perovskite structure)", "metal_structure": "fcc", "model": "A clean film on a clean face, at 0 K. It is strained to a common cell with at least six of its atoms to a layer, and never to a smaller one or a multiple of that, even where the two lattices match, so it usually meets the face at many different sites. The work of adhesion is the work to part them, or twice the metal's surface energy if that is less. The contact angle follows from it by the Young–Dupré equation.", "method": "r²SCAN+rVV10 with PAW at 450 eV, in the DFT code. The learned potential PET-MAD searched for the face's reconstruction and the film's placing, and DFT relaxed the lowest that it found, with the ceramic's lower half held and the film's outer layers rigid. There is no dipole correction. Each material's crystal and surface energy, and an insulator's band edges, were calculated once beforehand, and aren't among this design's timed runs.", "check_against_measurements": {"summary": "The work of adhesion was compared with published wetting, mostly read at second hand (Harding 1970, Ogino 1973, Li 1992, Gladkikh 2015, and others). Nearly all is of liquid drops, whose works were divided by 0.78, the median ratio of the liquids' measured tensions to the calculated surface energies. On 46 pairs, changes were 0.73 J/m² off, against 0.84 for predicting none, but changes of substrate alone were no better than predicting none, and Fe, Co and Ni on silica came out about 1 J/m² too low. So the least change is supported only for a change of metal. A single contact angle, fitted to all pairs, does better, at 0.60. Pairs that reacted in the laboratory were left out, though some are allowed here, such as Ti on MgO. The angle was not scored, and the height and the barrier are unchecked. Three pairs that were found later, on Y₂O₃ and BaTiO₃, were missed by 0.4 to 0.6 J/m², and leave those figures nearly as they are. Only 16 of the listed crystals were compared, so the rest are unchecked, as are films of Sb, Bi and compounds.", "properties": {"work of adhesion": {"bar": "missed, with an error in a change of 0.73 J/m² where at most 0.45 was allowed, and 73% of signs right where 80% were needed", "least_change_taken_as_resolved": "0.8 J/m²"}}, "failed": {"a work of adhesion's change between two substrates": "an error in a change of 0.68 J/m², against a bar of 0.45 and 0.60 for predicting no change"}}, "warnings": ["A barrier below about 1 eV may be no barrier at all, since r²SCAN's Fermi level stops near its own conduction edge, which lies up to 0.8 eV below HSE06's.", "There is no Hubbard U, and no spin unless the metal is a magnet, so electrons that pass to the oxide's cations are poorly described."], "work_of_adhesion_J_per_m2": 1.21, "work_to_part_J_per_m2": 1.21, "work_to_part_before_sides_relax_J_per_m2": 1.62, "work_to_part_by_PET_MAD_J_per_m2": 0.76, "contact_angle_degrees": 115, "metal_surface_energy_J_per_m2": 2.1, "ceramic_surface_energy_mean_of_both_faces_J_per_m2": 1.35, "first_layer_above_highest_ceramic_atom_angstrom": 1.99, "first_layer_to_nearest_ceramic_atom": {"Pt–O": {"least_angstrom": 2.06, "mean_angstrom": 2.67}, "Pt–Ca": {"least_angstrom": 2.87, "mean_angstrom": 3.33}, "Pt–Ti": {"least_angstrom": 2.94, "mean_angstrom": 3.48}}, "in_the_top_angstrom_of_a_cell_of_the_bare_face": "4 O, 2 Ca and 2 Ti", "area_angstrom2": 82.7, "film_principal_strains": [0.0549, -0.0211], "angle_as_laid_between_film_shortest_in_plane_bond_and_face_shortest_repeat_degrees": 0.0, "k_mesh": [5, 2, 1], "electron_barrier_with_HSE06_edges_eV": 0.84, "ceramic_HSE06_gap_on_its_mesh_eV": 3.94, "barrier_range_over_the_middle_atoms_eV": 0.58, "barrier_definition": "The bulk's HSE06 conduction edge, lined up on the electrostatic potential at the slab's middle atoms, less the slab's r²SCAN+rVV10 Fermi level. The range is the span of those atoms' line-ups. That span is between single sites of a thin, relaxed slab, and isn't the mean's error. In 173 test designs the innermost atoms alone moved the mean by at most about 0.25 eV.", "bulk_HSE06_and_r2SCAN_edges_seconds_on_16_CPUs": 83, "crystals": ["CaTiO₃ is indexed in Pnma, with a = 5.435 Å, b = 7.608 Å, c = 5.350 Å, as DFT relaxed it. It started from the Crystallography Open Database's entry 1567488, which PET-MAD relaxed first."], "structure_relaxed_by_PET_MAD": {"cell_angstrom": [[5.435, 0.0, 0.0], [0.0, 15.216, 0.0], [0.0, 0.0, 29.686]], "elements": ["O", "O", "O", "O", "O", "O", "Ca", "Ca", "Ti", "Ti", "Ti", "Ti", "Ca", "Ca", "O", "O", "O", "O", "O", "O", "O", "O", "O", "O", "O", "O", "Ca", "Ca", "Ti", "Ti", "Ti", "Ti", "Ca", "Ca", "O", "O", "O", "O", "O", "O", "O", "O", "O", "O", "O", "O", "Ca", "Ca", "Ti", "Ti", "Ti", "Ti", "Ca", "Ca", "O", "O", "O", "O", "O", "O", "O", "O", "O", "O", "O", "O", "Ca", "Ca", "Ti", "Ti", "Ti", "Ti", "Ca", "Ca", "O", "O", "O", "O", "O", "O", "Pt", "Pt", "Pt", "Pt", "Pt", "Pt", "Pt", "Pt", "Pt", "Pt", "Pt", "Pt", "Pt", "Pt", "Pt", "Pt", "Pt", "Pt", "Pt", "Pt", "Pt", "Pt", "Pt", "Pt", "Pt", "Pt", "Pt", "Pt", "Pt", "Pt", "Pt", "Pt", "Pt", "Pt", "Pt", "Pt", "Pt", "Pt", "Pt", "Pt", "Pt", "Pt", "Pt", "Pt", "Pt", "Pt", "Pt", "Pt"], "positions_angstrom": [[4.517, 3.744, 5.5], [4.517, 11.352, 5.5], [4.517, 0.058, 5.5], [4.517, 7.666, 5.5], [2.549, 5.705, 5.98], [2.549, 13.313, 5.98], [0.227, 1.901, 6.401], [0.227, 9.509, 6.401], [3.031, 15.163, 6.432], [3.031, 7.555, 6.432], [3.031, 3.855, 6.432], [3.031, 11.463, 6.432], [0.188, 5.705, 6.199], [0.188, 13.313, 6.199], [2.591, 1.901, 6.447], [2.591, 9.509, 6.447], [1.121, 3.99, 7.495], [1.121, 11.598, 7.495], [1.121, 7.42, 7.495], [1.121, 15.028, 7.495], [3.794, 4.058, 8.058], [3.794, 11.666, 8.058], [3.794, 7.352, 8.058], [3.794, 14.96, 8.058], [5.297, 1.902, 8.684], [5.297, 9.509, 8.684], [2.568, 5.705, 9.132], [2.568, 13.313, 9.132], [0.14, 0.014, 9.054], [0.14, 7.622, 9.054], [0.14, 3.789, 9.054], [0.14, 11.397, 9.054], [2.972, 1.901, 9.134], [2.972, 9.509, 9.134], [0.127, 5.705, 9.452], [0.127, 13.313, 9.452], [1.579, 3.496, 10.22], [1.579, 11.104, 10.22], [1.579, 0.308, 10.22], [1.579, 7.916, 10.22], [4.297, 3.504, 10.71], [4.301, 11.132, 10.732], [4.303, 0.276, 10.731], [4.295, 7.906, 10.708], [2.835, 5.704, 11.45], [2.819, 13.312, 11.422], [0.263, 1.915, 11.753], [0.264, 9.49, 11.75], [2.829, 0.004, 11.843], [2.847, 7.616, 11.855], [2.847, 3.786, 11.856], [2.827, 11.398, 11.843], [5.311, 5.701, 11.768], [5.269, 13.315, 11.712], [2.588, 1.879, 12.218], [2.587, 9.531, 12.223], [1.08, 4.027, 12.841], [1.039, 11.72, 12.87], [1.078, 7.378, 12.836], [1.046, 14.902, 12.879], [3.83, 4.008, 13.422], [3.767, 11.661, 13.457], [3.828, 7.399, 13.422], [3.773, 14.964, 13.453], [5.302, 1.881, 14.186], [5.302, 9.523, 14.186], [2.873, 5.702, 14.715], [2.812, 13.317, 14.783], [0.145, 15.194, 14.416], [0.227, 7.582, 14.44], [0.224, 3.822, 14.443], [0.136, 11.428, 14.403], [2.99, 1.876, 14.539], [2.99, 9.526, 14.548], [5.406, 5.702, 14.751], [5.253, 13.312, 15.026], [1.804, 3.632, 15.372], [1.644, 11.235, 15.424], [1.652, 0.178, 15.438], [1.801, 7.762, 15.372], [-0.562, 3.196, 17.332], [2.162, 3.262, 17.402], [0.787, 5.698, 17.571], [-0.548, 8.168, 17.347], [3.55, 5.689, 17.557], [2.176, 8.189, 17.394], [1.068, 10.802, 17.384], [-0.334, 13.337, 17.352], [3.795, 10.757, 17.438], [2.395, 13.26, 17.637], [0.994, 0.671, 17.377], [3.735, 0.606, 17.412], [-0.359, 1.468, 19.616], [2.336, 1.496, 19.666], [0.877, 3.988, 19.73], [-0.494, 6.599, 19.759], [3.602, 3.967, 19.7], [2.22, 6.564, 19.752], [0.857, 9.144, 19.63], [-0.377, 11.647, 19.674], [3.569, 9.061, 19.641], [2.339, 11.575, 19.75], [0.972, 14.18, 19.726], [3.72, 14.177, 19.729], [-0.433, -0.187, 21.92], [2.284, -0.187, 21.92], [0.926, 2.349, 21.92], [-0.433, 4.885, 21.92], [3.643, 2.349, 21.92], [2.284, 4.885, 21.92], [0.926, 7.421, 21.92], [-0.433, 9.957, 21.92], [3.643, 7.421, 21.92], [2.284, 9.957, 21.92], [0.926, 12.493, 21.92], [3.643, 12.493, 21.92], [-0.433, 3.195, 24.186], [2.284, 3.195, 24.186], [0.926, 5.731, 24.186], [-0.433, 8.266, 24.186], [3.643, 5.731, 24.186], [2.284, 8.266, 24.186], [0.926, 10.802, 24.186], [-0.433, 13.338, 24.186], [3.643, 10.802, 24.186], [2.284, 13.338, 24.186], [0.926, 0.659, 24.186], [3.643, 0.659, 24.186]]}, "structure_relaxed_by_DFT": {"cell_angstrom": [[5.435, 0.0, 0.0], [0.0, 15.216, 0.0], [0.0, 0.0, 29.686]], "elements": ["O", "O", "O", "O", "O", "O", "Ca", "Ca", "Ti", "Ti", "Ti", "Ti", "Ca", "Ca", "O", "O", "O", "O", "O", "O", "O", "O", "O", "O", "O", "O", "Ca", "Ca", "Ti", "Ti", "Ti", "Ti", "Ca", "Ca", "O", "O", "O", "O", "O", "O", "O", "O", "O", "O", "O", "O", "Ca", "Ca", "Ti", "Ti", "Ti", "Ti", "Ca", "Ca", "O", "O", "O", "O", "O", "O", "O", "O", "O", "O", "O", "O", "Ca", "Ca", "Ti", "Ti", "Ti", "Ti", "Ca", "Ca", "O", "O", "O", "O", "O", "O", "Pt", "Pt", "Pt", "Pt", "Pt", "Pt", "Pt", "Pt", "Pt", "Pt", "Pt", "Pt", "Pt", "Pt", "Pt", "Pt", "Pt", "Pt", "Pt", "Pt", "Pt", "Pt", "Pt", "Pt", "Pt", "Pt", "Pt", "Pt", "Pt", "Pt", "Pt", "Pt", "Pt", "Pt", "Pt", "Pt", "Pt", "Pt", "Pt", "Pt", "Pt", "Pt", "Pt", "Pt", "Pt", "Pt", "Pt", "Pt"], "positions_angstrom": [[4.517, 3.744, 5.5], [4.517, 11.352, 5.5], [4.517, 0.058, 5.5], [4.517, 7.666, 5.5], [2.549, 5.705, 5.98], [2.549, 13.313, 5.98], [0.227, 1.901, 6.401], [0.227, 9.509, 6.401], [3.031, 15.163, 6.432], [3.031, 7.555, 6.432], [3.031, 3.855, 6.432], [3.031, 11.463, 6.432], [0.188, 5.705, 6.199], [0.188, 13.313, 6.199], [2.591, 1.901, 6.447], [2.591, 9.509, 6.447], [1.121, 3.99, 7.495], [1.121, 11.598, 7.495], [1.121, 7.42, 7.495], [1.121, 15.028, 7.495], [3.794, 4.058, 8.058], [3.794, 11.666, 8.058], [3.794, 7.352, 8.058], [3.794, 14.96, 8.058], [5.297, 1.902, 8.684], [5.297, 9.509, 8.684], [2.568, 5.705, 9.132], [2.568, 13.313, 9.132], [0.14, 0.014, 9.054], [0.14, 7.622, 9.054], [0.14, 3.789, 9.054], [0.14, 11.397, 9.054], [2.972, 1.901, 9.134], [2.972, 9.509, 9.134], [0.127, 5.705, 9.452], [0.127, 13.313, 9.452], [1.579, 3.496, 10.22], [1.579, 11.104, 10.22], [1.579, 0.308, 10.22], [1.579, 7.916, 10.22], [4.297, 3.5, 10.69], [4.304, 11.128, 10.708], [4.304, 0.278, 10.708], [4.296, 7.905, 10.69], [2.828, 5.701, 11.437], [2.822, 13.31, 11.405], [0.267, 1.918, 11.74], [0.267, 9.484, 11.74], [2.824, 0.005, 11.822], [2.844, 7.613, 11.844], [2.844, 3.789, 11.844], [2.825, 11.397, 11.822], [5.302, 5.702, 11.784], [5.247, 13.31, 11.711], [2.603, 1.878, 12.202], [2.604, 9.525, 12.202], [1.088, 4.021, 12.825], [1.042, 11.719, 12.835], [1.09, 7.38, 12.824], [1.046, 14.895, 12.843], [3.852, 4.03, 13.404], [3.775, 11.665, 13.427], [3.852, 7.368, 13.404], [3.777, 14.95, 13.427], [5.304, 1.87, 14.139], [5.305, 9.526, 14.142], [2.787, 5.696, 14.661], [2.765, 13.309, 14.727], [0.137, 15.189, 14.376], [0.214, 7.589, 14.436], [0.215, 3.804, 14.434], [0.139, 11.422, 14.369], [3.008, 1.855, 14.513], [3.006, 9.537, 14.512], [5.507, 5.697, 14.75], [5.265, 13.305, 14.98], [1.832, 3.598, 15.305], [1.669, 11.238, 15.345], [1.667, 0.165, 15.359], [1.837, 7.784, 15.304], [-0.575, 3.188, 17.22], [2.154, 3.232, 17.314], [0.766, 5.656, 17.434], [-0.567, 8.128, 17.224], [3.537, 5.655, 17.471], [2.156, 8.126, 17.312], [1.132, 10.721, 17.294], [-0.285, 13.267, 17.278], [3.854, 10.717, 17.38], [2.439, 13.233, 17.58], [1.1, 0.609, 17.311], [3.837, 0.576, 17.35], [-0.326, 1.543, 19.523], [2.367, 1.551, 19.544], [0.893, 4.046, 19.618], [-0.479, 6.646, 19.634], [3.622, 4.01, 19.608], [2.224, 6.612, 19.633], [0.868, 9.181, 19.514], [-0.353, 11.721, 19.582], [3.591, 9.081, 19.542], [2.361, 11.582, 19.643], [0.976, 14.235, 19.612], [3.733, 14.239, 19.634], [-0.421, -0.093, 21.792], [2.296, -0.093, 21.792], [0.938, 2.443, 21.792], [-0.421, 4.979, 21.792], [3.655, 2.443, 21.792], [2.296, 4.979, 21.792], [0.938, 7.515, 21.792], [-0.421, 10.051, 21.792], [3.655, 7.515, 21.792], [2.296, 10.051, 21.792], [0.938, 12.586, 21.792], [3.655, 12.586, 21.792], [-0.421, 3.288, 24.059], [2.296, 3.288, 24.059], [0.938, 5.824, 24.059], [-0.421, 8.36, 24.059], [3.655, 5.824, 24.059], [2.296, 8.36, 24.059], [0.938, 10.896, 24.059], [-0.421, 13.432, 24.059], [3.655, 10.896, 24.059], [2.296, 13.432, 24.059], [0.938, 0.752, 24.059], [3.655, 0.752, 24.059]]}, "run_times": ["search of a film's placings with PET-MAD (128 atoms): 89 s on 16 vCPUs (AMD EPYC).", "r²SCAN+rVV10 relaxation of a slab, 5 runs (48 to 128 atoms): 82 to 621 s each on 16 vCPUs (AMD EPYC, Intel Xeon).", "r²SCAN+rVV10 levels of a slab (128 atoms): 375 s on 16 vCPUs (Intel Xeon)."]}